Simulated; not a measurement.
{"formula": "Ti4Sb", "space_group": "Imma", "property": "magnetic ordering temperature, exchange couplings and magnons", "method": {"name": "r²SCAN linear response, with a classical Monte Carlo", "program": "The DFT code and UppASD 6.0.2"}, "notes": ["The spins are turned slightly, with all the electrons free to relax, and the energy is mapped on E = −Σ J e·e over pairs of unit vectors, so a positive J favours parallel spins.", "The model leaves out anisotropy, which can hold a collinear order against a small gain.", "The Curie–Weiss temperature is much rougher than an ordering temperature, and can have the wrong sign where couplings compete.", "A coupling's neighbours are the number of such pairs that an atom of its first site has, on average.", "An element's sites are numbered as they come in the structure.", "The values leave out spin–orbit coupling.", "The remaining notes are on the crystal's structure and ground state.", "r²SCAN can give a metal moments that are too large, or that the real one lacks, and can choose the wrong order."], "caution": "Some of these results are doubtful; see the notes after them.", "structure": {"cell": {"a": 4.624, "b": 5.585, "c": 13.53}, "sites": [["Ti", "4a", 0, 0, 0], ["Ti", "4e", 0, 0.25, 0.3979], ["Ti", "8h", 0, 0.0121, 0.198], ["Sb", "4e", 0, 0.25, 0.6108]], "relaxed_in": "r²SCAN", "starting_structure": "a calculated one from the Alexandria database"}, "values": {"curie_temperature_K": null, "mean_field_temperature_K": null, "curie_weiss_temperature_K": 43, "model_keeps_the_order": false, "magnon_bandwidth_meV": null, "mean_spins_with_what_they_induce_μB": {"Ti1": 0.94, "Ti2": 0.55, "Ti3": 0.34}, "chief_couplings": [{"pair": "Ti3–Ti3", "distance_Å": 2.66, "neighbours": 1, "spins": "parallel", "J_meV": 6.7}, {"pair": "Ti3–Ti3", "distance_Å": 2.71, "neighbours": 2, "spins": "parallel", "J_meV": 0.43}, {"pair": "Ti3–Ti3", "distance_Å": 2.93, "neighbours": 1, "spins": "parallel", "J_meV": -2.4}, {"pair": "Ti1–Ti3", "distance_Å": 2.68, "neighbours": 2, "spins": "parallel", "J_meV": 4.9}, {"pair": "Ti1–Ti1", "distance_Å": 2.79, "neighbours": 2, "spins": "parallel", "J_meV": 4.0}, {"pair": "Ti1–Ti1", "distance_Å": 4.62, "neighbours": 2, "spins": "parallel", "J_meV": 6.5}, {"pair": "Ti2–Ti3", "distance_Å": 2.97, "neighbours": 4, "spins": "opposed", "J_meV": -3.5}, {"pair": "Ti2–Ti3", "distance_Å": 3.01, "neighbours": 2, "spins": "opposed", "J_meV": -3.2}, {"pair": "Ti1–Ti2", "distance_Å": 3.03, "neighbours": 4, "spins": "opposed", "J_meV": -2.6}, {"pair": "Ti2–Ti2", "distance_Å": 4.62, "neighbours": 2, "spins": "parallel", "J_meV": 11.6}, {"pair": "Ti2–Ti2", "distance_Å": 4.62, "neighbours": 2, "spins": "parallel", "J_meV": 1.3}]}, "ground_state": {"method": "r²SCAN", "program": "dft", "energy_above_hull_meV_per_atom": 68, "magnetic_order": "ferrimagnetic", "kind_of_order_is_decided_in_this_method": false}, "notes_on_the_results": {"notes": ["In this calculation it is a metal.", "All of one atom's couplings add up to: Ti1 +28.6, Ti2 +37.5, Ti3 +10.9 meV. In such a sum each counts as positive where it favours this order. The model fades them out between 12 and 24 Å, and each sum is of the faded ones, though the chief couplings are given whole. Couplings that aren't listed change these sums markedly. In the model, parallel spins lie 14 meV per spin above this order, with the structure held.", "Cooled in UppASD, the model ends in a spiral or canted state, 12 meV per spin below this order. That gain is 52.9% of the cooled state's energy. In that state the Ti1–Ti2 pairs at 4.98 Å that are opposed in this order have a mean cosine of +0.71, and the Ti3–Ti3 pairs at 5.58 Å that are parallel in this order have a mean cosine of −1.00.", "In a classical Monte Carlo (UppASD) the cooled state orders at 149 K, against 197 K in mean field. Since that state isn't the collinear order that was calculated, neither of its temperatures is given as a value. Couplings from small turns may not hold so far from the calculated order, so they suggest only that turning some spins would lower it. Moments this small change their size as they turn, which the model leaves out, so the temperatures may be wrong by a factor of two or more. In a ferrimagnet the Curie–Weiss temperature describes only the susceptibility far above the transition, and says little about the transition itself.", "The response is on a k-mesh of 576 points, with a smearing of 0.1 eV.", "A metal's distant couplings converge slowly. In our test on 142 metals of up to 16 atoms, by the force theorem, a k-mesh 1.5 times as fine, with the couplings faded out by 36 Å, changed the mean-field temperature by a median 1%. It changed those stiffnesses and magnon speeds that we would give as values by a median 3%, and one in ten by over 14%, and it reversed the order's stability against small turns in 9 of the metals.", "The remaining notes are on the crystal's structure and ground state.", "The magnetic order is undecided, since the lowest states are too close to rank with confidence."]}, "run_times": {"this_property": ["r²SCAN single point (10 atoms, 80 k-points, spin-polarised, light settings): 20 s on 4 vCPUs (Intel Xeon).", "r²SCAN single point with exchange couplings (10 atoms, 576 k-points, spin-polarised): 20 min on 16 vCPUs (Intel Xeon).", "UppASD, classical Heisenberg Monte Carlo temperature scan with the model's ground state (8 spins and 10,608 couplings per cell, supercells of some thousands of spins): 9.4 min on 4 vCPUs (AMD EPYC).", "Together these used 6.0 vCPU-hours."]}}